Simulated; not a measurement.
{"formula": "Cs2LiCrO4", "space_group": "Cc", "property": "refractive index and optical absorption", "method": {"name": "r²SCAN+U by independent particles, moved to HSE06's gap, without excitons, local fields, phonons or spin–orbit coupling", "program": "dft", "known_error": "We have no test on magnets, and in our tests on 54 other crystals with direct gaps over 1.2 eV, it missed the refractive index measured below the gap by 3% on average."}, "notes": ["The onsets share the error of HSE06's gap. In our tests on 44 magnetic insulators of 3d metals, HSE06 missed the measured gap, mostly an edge of absorption, by 0.7 eV on average, and was usually too wide.", "Coordinates of k are in the reciprocal axes of the conventional cell.", "The remaining notes are on the crystal's structure and ground state.", "r²SCAN+U can choose the wrong magnetic order, or give one to a crystal that really has none.", "With a U, an order of the d orbitals can distort a crystal far more than it really does."], "caution": "Some of these results are doubtful; see the notes after them.", "structure": {"cell": {"a": 6.016, "b": 12.147, "c": 8.194, "beta": 91.28}, "sites": [["Cs", "4a", 0, 0.0719, 0], ["Cs", "4a", 0.0087, 0.3933, 0.1385], ["Li", "4a", 0.0051, 0.2069, 0.4165], ["Cr", "4a", 0.0061, 0.2998, 0.6981], ["O", "4a", 0.0012, 0.3611, 0.51], ["O", "4a", 0.0099, 0.1624, 0.6494], ["O", "4a", 0.2418, 0.34, 0.7982], ["O", "4a", 0.2707, 0.1739, 0.3006]], "relaxed_in": "r²SCAN+U (U = 1 eV on Cr)", "starting_structure": "a guess, made by putting other elements into another crystal's structure, and relaxing or resizing it with learned potentials"}, "values": {"refractive_index_at_long_wavelengths": 1.79, "electronic_permittivity": 3.21, "refractive_index_at_589_nm": 1.86, "refractive_index_at_589_nm_by_polarisation": {"along b": 1.8, "at 28° from a": 1.88, "at 29° from c": 1.89}, "birefringence_at_long_wavelengths": 0.046, "birefringence_at_589_nm": 0.09, "abbe_number": null, "onset_of_direct_absorption_at_1_per_μm_eV": 2.5, "onset_above_band_gap_eV": 0.02, "onset_of_direct_absorption_at_10_per_μm_eV": 4.98, "direct_absorption_at_589_nm_per_μm": 0, "efficiency_of_an_ideal_solar_cell_0.5_μm_thick_by_direct_absorption_percent": 5.8}, "ground_state": {"method": "r²SCAN+U", "program": "dft", "energy_above_hull_meV_per_atom": 0, "magnetic_order": "ferromagnetic", "kind_of_order_is_decided_in_this_method": false}, "notes_on_the_results": {"notes": ["Every transition is moved up by 1.77 eV, which makes the least direct gap 2.50 eV, as in HSE06. The band gap in HSE06 is 2.47 eV, and without phonons nothing is absorbed between the two.", "The transition across r²SCAN+U's least direct gap, at the zone-boundary point k = (0.5, 0.5, −0.5), is weak: its Kane energy 2|p|²/m is 0.02 eV, as a mean over polarisations. That is summed over the 2 transitions within about 0.03 eV of the lowest. No transition at that point up to 3.0 eV higher has a mean Kane energy of 1 eV.", "The polarisations' onsets lie close together: their spread, from where one reaches 1 per μm to where all do, is 0.01 eV.", "Up to 9 eV, the mean ε₂, smoothed by 0.1 eV, has 6 peaks, of which the lowest in energy and the most prominent are 0.81 at 2.6 eV, 1.7 at 5.1 eV, 1.7 at 6.1 eV and 3.2 at 7.2 eV.", "The mean index rises by 0.1936 from 656 to 486 nm, for an Abbe number of 4.4, which doesn't count, since the crystal absorbs at or near those wavelengths.", "Sunlight (AM1.5G) offers 6.5 mA/cm² above the band gap of 2.47 eV, of which a film 500 nm thick on a mirror, with no reflection at its front, absorbs 2.9. With only the radiative loss of a perfect absorber with that gap, a film's efficiency would be 5.8%. That is as uncertain as the absorption near the edge.", "The shift exceeds the gap that it corrects, so the strength of the absorption near the edge is uncertain. Where that absorption is strong, the index is uncertain too, even at long wavelengths. In a magnet one shift for all transitions is crude, and those within an ion's own shell, which colour many such crystals, are missing.", "The remaining notes are on the crystal's structure and ground state.", "The crystal's relaxation began in space group Cmc2_1 with 16 atoms in the primitive cell, and didn't keep that symmetry.", "The magnetic order is undecided, since the lowest states are too close to rank with confidence.", "In our tests on oxides of tetravalent or pentavalent Cr, so narrow a gap in r²SCAN with a U was typically a quarter of HSE06's. So it may be several times too narrow, though the only one that we could set against measurement was too wide."]}, "run_times": {"this_property": ["HSE06 single point with band energies (16 atoms, 24 k-points, bands at 2 k-points, spin-polarised): 47 s on 16 vCPUs (AMD EPYC).", "r²SCAN+U single point with independent-particle optics (16 atoms, 144 k-points, 72-point k-mesh for the optics, 129 bands, k·p interpolation between the k-points, spin-polarised): 50 s on 16 vCPUs (AMD EPYC).", "r²SCAN+U single point with independent-particle optics (16 atoms, 144 k-points, 1 k-point for the optics, 33 empty bands, spin-polarised): 53 s on 16 vCPUs (Intel Xeon).", "Together these used 40 vCPU-minutes."]}}